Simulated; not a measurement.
{"material": "amorphous SiO₂/largely crystalline HfO₂ with an oxide layer of 50% Ga and 50% Sn, at 3.6×10¹⁴ cations/cm²", "family": "thinner and thicker dipole layers between amorphous silica and largely crystalline hafnia", "design": {"dopant": "Sn", "codopant": "Ga", "share": 50, "cations": 4}, "added_cations_1e14_per_cm2": {"Ga": 1.81, "Sn": 1.81}, "method": "Learned potentials made this structure. NEP89 quenched the two films, and PET-MAD relaxed them, and then, with every mass set to 25 u, melted the middle of the stack at 5000 K, held it at 3200 K for 4.5 ps, cooled it to 1400 K in 9 ps and then to 100 K, and relaxed it. r²SCAN at 500 eV (PAW, Γ point, dipole correction) then relaxed it for up to 12 steps, towards 0.12 eV/Å. Atoms tagged 0 stayed where the potentials put them, and those tagged 2 moved as one body. The undoped stacks' and crystalline oxides' values were calculated beforehand in the DFT code, with the same PAW files. A threshold shift is the vacuum step of a blank, which is the same stack with a layer of HfO₂, less this stack's. The blank's layer has as many cations as this one. What HSE06 adds to the blank is taken from a blank with eight. No cell was tested for whether bonds still join the silica to the hafnia.", "check_against_measurements": "At this dose the method failed its check. With La, Al and Y, mean shifts from the blank were 0.165 V off, where predicting no shift gives 0.166, though the three came out in the measured order. From the stack with no layer, which wasn't the check's zero, they were 0.05 V off. The measured values were interpolated or scaled from other doses, and the other elements and quantities are unchecked at this one. No measured shift was compared for Ga. No measured shift was compared for Sn.", "limits": "There is no silicon channel, gate metal or fixed charge, and the layer was put at the interface by hand. The potentials have no explicit long-range electrostatics. PET-MAD's energies favour large dipoles more than r²SCAN's do, so it probably exaggerates differences between layers. The slab's free faces can set its gap. The melt's height is fixed by an assumed volume for each oxide, which the added thickness mostly repeats.", "note": "This is one small glass. Its step scatters from glass to glass by 0.6 to 1.2 V, depending on the layer, so only the mean of many is a prediction. A state's shares are as the DFT code divides it among the atoms, and another division would give other shares.", "zero_of_the_shifts": "The blank only adds HfO₂ to HfO₂, which should shift nothing, yet its vacuum step lies 0.21 ± 0.05 V from that of the stack with no layer, for an unknown cause. So the zero of these shifts is unsure by about that much, and those from the blank were mostly more negative than the measured ones.", "threshold_shift_of_all_cells_V": {"mean": 0.028, "standard_error": 0.079, "cells": 119, "mean_from_the_stack_with_no_layer": 0.277}, "r2SCAN": {"vacuum_step_hafnia_less_silica_eV": -2.454, "slab_gap_eV": 3.512, "highest_filled_state_shares": {"O": 0.96, "Si": 0.04, "Hf": 0.0, "Ga": 0.0, "Sn": 0.0}, "lowest_empty_state_shares": {"O": 0.55, "Si": 0.03, "Hf": 0.1, "Ga": 0.02, "Sn": 0.3}, "threshold_shift_V": 1.099, "largest_force_left_eV_per_angstrom": 0.101, "dopants": {"Ga": {"effective_coordination_number": 4.58, "oxygen_bond_angstrom": 1.93, "share_of_its_oxygens_on_Si": 0.3, "share_of_its_oxygens_on_Hf": 0.8}, "Sn": {"effective_coordination_number": 4.0, "oxygen_bond_angstrom": 1.956, "share_of_its_oxygens_on_Si": 0.75, "share_of_its_oxygens_on_Hf": 0.25}}, "Si_O_Si_bridges": 40, "oxygens_on_one_Si": 17, "O_O_bonds": 0}, "structure_from_the_learned_potentials": {"cell_angstrom": [10.5, 10.5, 28.0], "elements": "O O O O O O Si Si O Si Si O Si Si O O O Si O O O O O Si O Si O O O O O O Si O O Si Si Si O Si O O O O Si O O O Si O O Si Si Si O Si O O O Si O Si O O O Si O O O Si O O O Hf O Hf O O Hf O O O O O Hf Hf O O O O O O Hf O Hf O O O O Hf O O O O O O Hf Hf Hf Hf O O Hf O O O Hf Hf O O O Hf O O O Hf Hf Hf O Hf O O O Hf Hf O O Hf O O O O O Hf Ga O O O O O Ga Sn O O Sn", "tags": "01001011010111000000111110000110010111011001010100001110001000111111111121122112221212221211211211112221111212112222212221212222212112111211211111111111111", "positions_angstrom": [[6.141, 8.973, 7.523], [1.294, 1.045, 13.366], [9.391, 1.949, 9.283], [10.166, 5.298, 6.477], [1.082, 7.87, 10.098], [6.963, 2.756, 8.636], [7.949, 2.493, 9.888], [0.964, 0.115, 12.079], [1.742, 6.793, 5.705], [3.715, 6.07, 12.301], [8.683, 5.002, 7.083], [10.099, 0.563, 11.323], [6.972, 4.081, 17.125], [7.218, 8.547, 13.846], [5.403, 3.307, 6.678], [3.148, 7.397, 7.882], [1.824, 9.548, 8.206], [3.17, 6.574, 6.477], [3.683, 3.306, 8.656], [4.172, 9.455, 9.272], [4.237, 4.693, 13.027], [10.312, 2.554, 18.339], [7.556, 1.223, 10.988], [4.047, 2.938, 10.204], [4.788, 6.444, 11.13], [0.199, 6.823, 6.227], [8.494, 9.266, 6.799], [4.538, 7.1, 5.749], [6.724, 8.22, 5.228], [4.342, 1.386, 10.015], [5.465, 4.73, 17.486], [7.877, 6.436, 6.862], [0.592, 8.653, 8.793], [8.191, 3.705, 10.912], [10.077, 9.801, 9.276], [9.166, 0.424, 9.898], [10.123, 8.647, 13.996], [3.147, 3.483, 13.021], [7.638, 0.006, 9.037], [6.425, 0.526, 12.049], [1.637, 7.778, 17.241], [3.407, 5.007, 6.729], [8.854, 4.558, 8.656], [8.697, 7.918, 13.631], [5.357, 8.448, 6.166], [0.283, 8.412, 15.474], [4.016, 9.436, 6.508], [5.121, 10.156, 11.582], [8.147, 7.855, 6.017], [7.968, 3.675, 6.398], [6.979, 1.038, 6.69], [7.304, 10.127, 7.511], [3.898, 10.433, 10.549], [5.634, 5.441, 10.159], [7.172, 2.674, 18.024], [4.506, 4.257, 7.644], [0.11, 7.644, 7.629], [5.345, 5.358, 8.558], [7.199, 9.84, 12.857], [3.329, 9.028, 7.956], [9.567, 7.525, 5.249], [6.842, 2.643, 7.026], [5.983, 1.781, 12.928], [7.303, 1.332, 15.249], [3.366, 7.017, 13.578], [8.294, 0.125, 15.38], [5.297, 3.901, 10.631], [2.005, 2.573, 16.649], [7.161, 5.953, 10.263], [8.549, 5.118, 10.186], [0.554, 9.099, 12.678], [2.378, 10.413, 11.215], [10.369, 3.586, 22.77], [3.308, 9.132, 17.456], [3.379, 0.093, 19.074], [10.367, 10.276, 21.245], [5.117, 9.158, 20.958], [9.974, 2.937, 15.582], [5.215, 6.465, 18.648], [5.116, 6.436, 20.758], [5.118, 3.906, 20.948], [6.865, 3.587, 22.768], [5.52, 7.546, 16.852], [8.617, 9.161, 20.952], [5.031, 1.306, 18.492], [6.867, 5.025, 21.239], [10.37, 6.392, 22.71], [10.365, 1.143, 22.722], [8.452, 4.888, 17.236], [1.616, 9.156, 20.953], [3.68, 2.481, 14.2], [3.283, 5.191, 18.896], [1.616, 7.684, 22.342], [3.362, 2.572, 18.773], [3.504, 3.966, 17.156], [8.618, 3.911, 20.956], [8.756, 0.061, 16.993], [1.61, 10.362, 17.244], [10.336, 5.226, 19.104], [6.844, 9.024, 17.491], [5.125, 1.185, 20.761], [8.617, 6.438, 20.756], [3.364, 8.832, 22.772], [6.8, 7.794, 19.028], [3.558, 7.728, 18.825], [7.266, 9.291, 15.362], [5.711, 2.414, 14.79], [1.617, 2.437, 22.347], [8.618, 6.49, 18.704], [5.116, 7.685, 22.345], [10.41, 7.734, 19.008], [9.52, 10.248, 14.434], [10.369, 5.023, 21.239], [3.368, 6.389, 22.714], [1.622, 6.433, 20.756], [10.365, 8.833, 22.769], [3.367, 10.27, 21.244], [10.426, 9.031, 17.494], [6.866, 6.393, 22.713], [6.867, 8.834, 22.771], [8.618, 1.191, 20.761], [1.644, 1.441, 18.516], [1.619, 3.904, 20.952], [0.513, 6.924, 13.669], [3.368, 3.584, 22.769], [3.368, 5.022, 21.239], [8.616, 7.688, 22.341], [5.119, 2.439, 22.343], [3.37, 1.142, 22.713], [8.671, 1.375, 18.669], [1.613, 1.184, 20.764], [6.956, 5.324, 19.218], [3.532, 5.706, 15.893], [6.867, 10.276, 21.246], [1.871, 6.897, 15.268], [10.301, 0.048, 19.076], [3.003, 2.99, 11.466], [8.618, 2.438, 22.348], [3.302, 8.414, 15.554], [8.631, 7.967, 17.264], [6.872, 1.144, 22.721], [4.79, 2.342, 16.7], [1.701, 3.944, 13.646], [1.527, 6.392, 18.672], [10.21, 4.028, 17.064], [6.044, 7.489, 13.935], [6.916, 0.14, 19.008], [6.727, 3.929, 15.519], [1.124, 5.29, 16.833], [9.696, 5.9, 10.936], [4.685, 7.162, 15.116], [0.71, 6.846, 11.687], [2.324, 5.776, 11.538], [5.098, 10.193, 17.237], [1.169, 2.401, 14.775]]}, "structure_after_r2SCAN": {"cell_angstrom": [10.5, 10.5, 28.0], "elements": "O O O O O O Si Si O Si Si O Si Si O O O Si O O O O O Si O Si O O O O O O Si O O Si Si Si O Si O O O O Si O O O Si O O Si Si Si O Si O O O Si O Si O O O Si O O O Si O O O Hf O Hf O O Hf O O O O O Hf Hf O O O O O O Hf O Hf O O O O Hf O O O O O O Hf Hf Hf Hf O O Hf O O O Hf Hf O O O Hf O O O Hf Hf Hf O Hf O O O Hf Hf O O Hf O O O O O Hf Ga O O O O O Ga Sn O O Sn", "tags": "01001011010111000000111110000110010111011001010100001110001000111111111121122112221212221211211211112221111212112222212221212222212112111211211111111111111", "positions_angstrom": [[6.141, 8.973, 7.523], [1.41, 1.066, 13.3], [9.391, 1.949, 9.283], [10.166, 5.298, 6.477], [1.137, 7.868, 10.069], [6.963, 2.756, 8.636], [7.97, 2.511, 9.871], [1.035, 0.149, 12.01], [1.742, 6.793, 5.705], [3.799, 6.094, 12.183], [8.683, 5.002, 7.083], [10.141, 0.583, 11.308], [7.19, 4.11, 16.931], [7.353, 8.523, 13.682], [5.403, 3.307, 6.678], [3.148, 7.397, 7.882], [1.824, 9.548, 8.206], [3.17, 6.574, 6.477], [3.683, 3.306, 8.656], [4.172, 9.455, 9.272], [4.353, 4.746, 12.934], [10.518, 2.571, 18.206], [7.623, 1.22, 10.955], [4.126, 2.942, 10.182], [4.868, 6.511, 11.045], [0.199, 6.823, 6.227], [8.494, 9.266, 6.799], [4.538, 7.1, 5.749], [6.724, 8.22, 5.228], [4.494, 1.398, 10.011], [5.665, 4.73, 17.286], [7.877, 6.436, 6.862], [0.592, 8.653, 8.793], [8.196, 3.712, 10.911], [10.077, 9.801, 9.276], [9.168, 0.431, 9.899], [10.257, 8.654, 13.842], [3.259, 3.544, 12.968], [7.638, 0.006, 9.037], [6.465, 0.48, 11.942], [1.822, 7.838, 17.063], [3.407, 5.007, 6.729], [8.854, 4.558, 8.656], [8.839, 7.917, 13.466], [5.357, 8.448, 6.166], [0.448, 8.454, 15.309], [4.016, 9.436, 6.508], [5.149, 10.098, 11.551], [8.147, 7.855, 6.017], [7.968, 3.675, 6.398], [6.979, 1.038, 6.69], [7.304, 10.127, 7.511], [3.952, 10.46, 10.515], [5.702, 5.46, 10.126], [7.414, 2.7, 17.813], [4.506, 4.257, 7.644], [0.11, 7.644, 7.629], [5.345, 5.358, 8.558], [7.3, 9.804, 12.693], [3.329, 9.028, 7.956], [9.567, 7.525, 5.249], [6.842, 2.643, 7.026], [5.998, 1.737, 12.801], [7.443, 1.34, 15.06], [3.445, 7.05, 13.437], [8.434, 0.138, 15.187], [5.362, 3.926, 10.608], [2.16, 2.632, 16.508], [7.224, 5.982, 10.239], [8.584, 5.11, 10.179], [0.712, 9.108, 12.571], [2.43, 10.497, 11.128], [10.576, 3.58, 22.549], [3.486, 9.157, 17.256], [3.571, 0.1, 18.875], [10.574, 10.271, 21.024], [5.324, 9.152, 20.737], [10.098, 2.962, 15.511], [5.405, 6.466, 18.424], [5.324, 6.43, 20.538], [5.325, 3.901, 20.728], [7.072, 3.581, 22.547], [5.73, 7.536, 16.655], [8.824, 9.156, 20.731], [5.235, 1.291, 18.296], [7.074, 5.019, 21.018], [10.576, 6.387, 22.489], [10.572, 1.137, 22.501], [8.647, 4.949, 17.028], [1.823, 9.151, 20.732], [3.805, 2.588, 14.178], [3.476, 5.184, 18.688], [1.823, 7.678, 22.121], [3.587, 2.577, 18.587], [3.727, 3.957, 16.953], [8.825, 3.906, 20.735], [8.939, 0.089, 16.783], [1.802, 10.412, 17.039], [10.544, 5.214, 18.878], [7.025, 9.027, 17.303], [5.332, 1.18, 20.54], [8.824, 6.433, 20.535], [3.571, 8.827, 22.551], [6.995, 7.788, 18.833], [3.751, 7.724, 18.604], [7.413, 9.295, 15.184], [5.877, 2.468, 14.626], [1.824, 2.432, 22.126], [8.81, 6.518, 18.49], [5.323, 7.68, 22.124], [10.602, 7.728, 18.807], [9.643, 10.247, 14.239], [10.576, 5.017, 21.018], [3.575, 6.384, 22.493], [1.828, 6.428, 20.535], [10.572, 8.828, 22.548], [3.574, 10.265, 21.023], [10.613, 9.059, 17.313], [7.073, 6.387, 22.492], [7.074, 8.829, 22.55], [8.825, 1.185, 20.54], [1.855, 1.465, 18.326], [1.826, 3.899, 20.731], [0.627, 6.906, 13.558], [3.575, 3.578, 22.548], [3.575, 5.017, 21.018], [8.823, 7.683, 22.12], [5.326, 2.433, 22.122], [3.577, 1.136, 22.492], [8.879, 1.389, 18.453], [1.82, 1.178, 20.543], [7.164, 5.308, 18.995], [3.71, 5.734, 15.748], [7.074, 10.271, 21.025], [2.011, 6.917, 15.104], [10.493, 0.047, 18.87], [3.094, 2.978, 11.449], [8.824, 2.433, 22.126], [3.495, 8.446, 15.383], [8.823, 8.004, 17.079], [7.078, 1.138, 22.5], [5.013, 2.335, 16.528], [1.811, 4.009, 13.584], [1.742, 6.418, 18.449], [10.4, 4.08, 16.966], [6.196, 7.447, 13.773], [7.122, 0.147, 18.806], [6.935, 3.962, 15.326], [1.265, 5.378, 16.619], [9.769, 5.846, 10.913], [4.829, 7.176, 14.944], [0.809, 6.773, 11.596], [2.428, 5.724, 11.417], [5.289, 10.191, 17.05], [1.264, 2.442, 14.663]]}, "run_times": ["melt and quench of 2 cells with the learned potential PET-MAD, 64 runs (155 atoms): 1,915 to 4,981 s each on 4 vCPUs (AMD EPYC, Intel Xeon).", "r²SCAN relaxation, 128 runs (155 atoms): 108 to 999 s each on 16 vCPUs (AMD EPYC, Intel Xeon).", "HSE06 single point, 4 runs (155 atoms): 549 to 798 s each on 16 vCPUs (AMD EPYC, Intel Xeon)."]}